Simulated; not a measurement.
{"formula": "La2Ru2Ga2B", "space_group": "C2/m", "property": "optical response and colour of a metal", "method": {"name": "r²SCAN", "program": "dft", "known_error": "In our tests on 21 metals, its reflectance near 633 nm missed the measured one by 4 percentage points in the median, but by 19 to 28 in copper, TiN and AuAl₂, and in an earlier test by 38 in VN."}, "notes": ["The spectrum is that of independent particles, without local fields or spin–orbit coupling. The free electrons' damping isn't calculated, but taken as 0.1 eV. The transitions between bands are smeared by 0.1 eV, and their lifetimes, which would smooth peaks and dips, are left out.", "A reflectance is a flat surface's at normal incidence, and the colour is that of its mirror reflection in daylight. They and ε are means over polarisations. The film is free-standing and has that mean ε, and the sunlight is AM1.5G. The sphere is far smaller than the wavelength, and a value for a range is a mean over photon energy.", "r²SCAN misplaces the f levels of La, so the transitions from or to them are unreliable.", "The lowest plasmon is taken as the first energy at which ε₁ rises through zero with an ε₂ under 2, or under 5 if that zero is sharp. The strongest peak of energy loss can lie far higher. Over 8 eV ε₁ often grazes zero, so the plasmon can be many eV wide, and another zero could have counted. Its energy hasn't been tested against measurement."], "values": {"unscreened_plasma_energy_of_free_electrons_eV": 2.95, "least_unscreened_plasma_energy_over_polarisations_eV": 2.38, "polarisation_of_plasmon_and_onset": "in the direction in which the crystal conducts best", "lowest_plasmon_eV": 13.42, "interband_onset_eV": null, "reflectance_percent": {"450 nm": 48, "550 nm": 47, "633 nm": 47, "650 nm": 47}, "permittivity_at_633_nm": {"ε1": 4.2, "ε2": 17}, "interband_ε2": {"0.5 eV": 50, "0.75 eV": 35, "1 eV": 24, "1.25 eV": 20, "1.5 eV": 20, "2 eV": 17, "3 eV": 14, "5 eV": 7.5}, "colour_CIELAB": {"L*": 74, "a*": 0, "b*": 0, "C*": 0}, "sunlight_absorbed_by_an_opaque_piece_percent": 49, "daylight_through_a_10_nm_film_percent": 27, "width_of_hyperbolic_range_eV": 0.0, "absorption_of_a_small_sphere_in_water_um2_per_um3": {"400 to 700 nm": 14, "700 to 1350 nm": 6.3}, "mean_interband_ε2_from_800_to_2500_nm": 28}, "structure": {"cell": {"a": 10.938, "b": 4.475, "c": 7.578, "beta": 131.19}, "sites": [["La", "4i", 0.4425, 0, 0.1817], ["Ru", "4i", 0.2069, 0, 0.3191], ["Ga", "4i", 0.1654, 0, 0.61], ["B", "2a", 0, 0, 0]], "relaxed_in": "r²SCAN", "starting_structure": "a calculated one from the Alexandria database"}, "ground_state": {"method": "r²SCAN", "program": "dft", "energy_above_hull_meV_per_atom": 38, "magnetic_order": "none"}, "notes_on_the_results": {"notes": ["The free electrons' plasma energy is 2.95 eV (3.7 at 58° from a, 2.6 along b and 2.4 at 17° from c). The plasmon is given for light polarised in the direction in which the crystal conducts best. That polarisation's ε₁ first rises through zero at 1.13 eV, but with an ε₂ of 21 that is too damped to count as a plasmon. The lowest zero that is sharp, or has little loss, is the plasmon at 13.42 eV.", "For light polarised in the direction in which the crystal conducts best, the ε₂ of the transitions between bands is already over 1 at 0.3 eV, the lowest energy that is looked at, so no onset is given. A clear window, in which it stays under 1 just above the plasmon, is looked for only where the plasmon lies under 5 eV.", "At 633 nm, by axis, ε is 1.7 + 17i nearly perpendicular to the bc plane, 2.8 + 20i along b and 8.1 + 14i at 5° from c. Depending on the polarisation, the reflectance runs from 41 to 51%, a contrast of 10 points.", "The absorption of a small sphere of it in water has no strong, clear peak between 0.5 and 5 eV, but rises to 57 μm² per μm³ by 5 eV. The sphere's plasmon needs ε₁ near −3.5 and a small ε₂.", "From 0.40 eV to 1.73 eV, ε₁ is negative for one polarisation and positive for another, and that is the widest of several such stretches. But to count as hyperbolic it has to be larger in size than ε₂ in both, and no such range is 0.05 eV wide. Within that stretch it comes nearest at 1.05 eV, where ε is −9.7 + 25i at 21° from a and 5.7 + 15i at 20° from c."]}, "run_times": {"this_property": ["r²SCAN single point with independent-particle optics (7 atoms, 450 k-points, 118 bands, k·p interpolation between the k-points): 2.3 min on 4 vCPUs (AMD EPYC)."]}}